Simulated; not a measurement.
{"formula": "AlMo4S8", "space_group": "F-43m", "property": "band gap", "method": {"name": "HSE06, without phonons or spin–orbit coupling", "program": "dft", "known_error": "We have no test on such magnets, and in our tests on 44 magnetic insulators of 3d metals HSE06 missed the measured gap by 0.7 eV on average."}, "notes": ["The least direct gap is taken within one spin.", "HSE06's band edges were sought on its k-mesh, at points where the ground state's bands lie at or near their edges, and where its own levels pointed to a narrower gap. So a place that symmetry doesn't fix is usually taken from those bands, and is only rough.", "An atomic sphere holds only a third to three quarters of a 4d or 5d ion's spin.", "Coordinates of k are in the reciprocal axes of the conventional cell.", "The remaining notes are on the crystal's structure and ground state.", "r²SCAN can choose the wrong magnetic order, or give one to a crystal that really has none."], "caution": "Some of these results are doubtful; see the notes after them.", "structure": {"cell": {"a": 9.786}, "sites": [["Al", "4a", 0, 0, 0], ["Mo", "16e", 0.3984, 0.3984, 0.3984], ["S", "16e", 0.134, 0.134, 0.134], ["S", "16e", 0.6332, 0.6332, 0.6332]], "relaxed_in": "r²SCAN", "starting_structure": "a measured one from the Crystallography Open Database"}, "values": {"band_gap_eV": 1.0, "gap_type": "indirect", "valence_top_at": "X", "conduction_bottom_at": "Γ", "least_direct_gap_eV": 1.11, "least_direct_gap_at": "near k = (0.8, 0.5, 0.2)", "sizes_of_the_largest_moments_within_atomic_spheres_μB": {"Mo": 0.18}}, "ground_state": {"method": "r²SCAN", "program": "dft", "energy_above_hull_meV_per_atom": 0, "band_gap_eV": 0.32, "magnetic_order": "ferromagnetic", "kind_of_order_is_decided_in_this_method": false}, "notes_on_the_results": {"notes": ["Both edges belong to the minority spin.", "HSE06 can hold up moments and open a false gap in a compound of a 4d or 5d metal that is really a metal, as many ruthenates and molybdates are.", "The remaining notes are on the crystal's structure and ground state.", "The magnetic order is undecided, since the lowest states are too close to rank with confidence.", "A distortion to a lower symmetry strains the crystal by up to 1.2% and shifts atoms by up to 0.05 Å, which is averaged out in the structure that is given."]}, "run_times": {"this_property": ["HSE06 single point with band energies (13 atoms, 3×3×3 k-mesh, bands at 4 k-points, spin-polarised): 48 s on 16 vCPUs (AMD EPYC).", "PBEsol+U single point (13 atoms, 16 k-points, spin-polarised): 11 s on 4 vCPUs (AMD EPYC).", "HSE06 single point (13 atoms, 3×3×3 k-mesh, spin-polarised): 60 s on 16 vCPUs (Intel Xeon).", "Together these used 30 vCPU-minutes."]}}